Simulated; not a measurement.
{"formula": "MgGa2TeO6", "space_group": "C2/c", "property": "surface energy and band edges", "of": {"face": "(1 1 -1)", "termination": "GaO, with MgO at 0.49 Å beneath it as cut"}, "method": {"name": "r²SCAN on a slab, with HSE06 for the band edges that are marked so", "program": "dft", "known_error": "In our tests on ten faces, ionisation energies were on average 0.4 eV off in HSE06 and 0.8 in r²SCAN, and up to 1.1 and 1.7 too low (MgO), and seven faces' affinities 0.3 and 0.4 eV off on average, and up to 0.9 and 1.2; the surface energy is untested."}, "notes": ["The cut parts groups that share a corner in the crystal, and leaves the bridging O on only one of them. Such a face may bond again in a way that wasn't found, and lie much lower.", "The band edges are the crystal's own, and leave out the face's states in the gap.", "The cut breaks 7.5 Mg–O (2.03 to 2.17 Å) and 3.7 Ga–O (1.82 Å) bonds per nm², for the two new faces together.", "The slab is bare and stoichiometric. A learned potential (PET-OMat) chose its cut and starting positions, from which r²SCAN relaxed it, with its middle held. A reconstruction may have been missed.", "The values leave out spin–orbit coupling.", "The remaining notes are on the crystal's structure and ground state.", "The gap in r²SCAN is typically 20 to 30% too narrow, by our tests."], "structure": {"cell": {"a": 10.369, "b": 8.609, "c": 5.509, "beta": 103.03}, "sites": [["Mg", "4e", 0, 0.0926, 0.25], ["Ga", "8f", 0.2126, 0.4009, 0.2628], ["Te", "4e", 0, 0.7174, 0.25], ["O", "8f", 0.0994, 0.1075, 0.6406], ["O", "8f", 0.1173, 0.2358, 0.1021], ["O", "8f", 0.1658, 0.4303, 0.559]], "relaxed_in": "r²SCAN", "starting_structure": "a calculated one from the Alexandria database", "slab": {"atoms": 100, "thickness_A": 22.4, "surface_cell": {"a": 6.74, "b": 7.93, "gamma": 88.0}}}, "values": {"surface_energy_J_per_m2": 0.97, "ionisation_energy_eV": 6.34, "electron_affinity_eV": 2.9, "ionisation_energy_hse06_eV": 6.9, "electron_affinity_hse06_eV": 2.63, "gap_at_face_eV": 3.34, "empty_surface_states_below_conduction_bottom_eV": 0.11, "tensile_surface_stress_averaged_over_directions_N_per_m": -0.4, "outer_atoms_move_out_from_slab_middle_A": {"Ga": -0.9, "O": -0.22}}, "ground_state": {"method": "r²SCAN", "program": "dft", "energy_above_hull_meV_per_atom": 57, "magnetic_order": "none"}, "notes_on_the_results": {"notes": ["Relaxing forms new Ga–O bonds of 2.01 Å in place of severed ones."]}, "run_times": {"this_property": ["The learned potential PET-OMat, first guess at the structure, which DFT may not use (20 atoms): 10 s on 4 vCPUs (AMD EPYC).", "The learned potential PET-OMat, screening and relaxations of candidate slabs, 5 runs: from 93 s (at most 128 atoms, 1 face) to 9.5 min (at most 128 atoms, 14 faces) on 16 vCPUs, summing to 21 min.", "r²SCAN relaxation in a fixed cell, 6 runs (cell with vacuum): from 14 s (40 atoms, 9 k-points, 7 steps) to 79 s (60 atoms, 9 k-points, 7 steps) on 16 vCPUs, summing to 3.6 min.", "r²SCAN single point, 8 runs (cell with vacuum): from 10 s (60 atoms, 6 k-points) to 26 s (40 atoms, 12 k-points) on 16 vCPUs, summing to 2.3 min.", "r²SCAN single point, 4 runs: from 15 s (20 atoms, 48 k-points) to 27 s (20 atoms, 60 k-points) on 4 vCPUs (Intel Xeon), summing to 91 s.", "r²SCAN single point with band energies, 3 runs (cell with vacuum): from 44 s (80 atoms, 12 k-points, bands at 22 k-points) to 77 s (100 atoms, 9 k-points, bands at 20 k-points) on 16 vCPUs, summing to 3.0 min.", "r²SCAN single point with band energies, 2 runs (20 atoms, bands at 1 k-point): 15 s (30 k-points) and 18 s (36 k-points) on 4 vCPUs (Intel Xeon).", "HSE06 single point with band energies (20 atoms, 30 k-points, bands at 2 k-points): 12 s on 16 vCPUs (AMD EPYC).", "HSE06 single point, 3 runs (cell with vacuum): from 31 s (40 atoms, 6 k-points) to 2.8 min (60 atoms, 6 k-points) on 16 vCPUs, summing to 5.0 min.", "Together these used 9.4 vCPU-hours.", "These runs were for 3 cuts of its faces together."]}}